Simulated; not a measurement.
{"formula": "Sr8AuZn2", "space_group": "P-1", "property": "relaxed structure and formation energy", "method": {"name": "r²SCAN", "program": "dft", "known_error": "On alloys and other crystals with few anions or none in our tests, it missed measured formation enthalpies by 0.05 eV per atom and volumes by 1.5% on average. Its competing phases and elements may have used any of our builds. Put on one zero, their energies agreed within 0.13 meV per atom in nine of ten, but about one magnetic run in fifty ended in another state."}, "notes": ["A learned potential took the relaxation's first steps, and DFT finished it. No distortion of lower symmetry was looked for, except any that an order of spins or orbitals brings, so the crystal may be unstable against one.", "The values with spin–orbit coupling rest on a further run, with no atom moved and the spins started along c. All the others leave it out.", "The hull is built from a list of measured and predicted phases of these elements, in the same method. Most of those were relaxed by a learned potential and then loosely by DFT, which in a few left the potential's cell as it was.", "In our tests the cohesive energies of 22 transition metals missed by 0.4 eV per atom on average, and a compound carries its elements' errors in proportion.", "The states at the Fermi level are averaged over about 0.1 eV.", "A label such as Sr1 counts that element's sites, in the structure's order.", "The formation energy is relative to fcc Sr (ferromagnetic in r²SCAN, unlike the real metal; the moments lower that metal by about 8 meV per Sr atom), fcc Au and hcp Zn.", "Our list of phases has no other structure of this formula, so none was compared.", "r²SCAN can give a metal moments that are too large, or that the real one lacks, and can choose the wrong order."], "values": {"formation_energy_eV_per_atom": -0.183, "energy_above_hull_meV_per_atom": 54, "cohesive_energy_eV_per_atom": 2.07, "band_gap_eV": 0.0, "states_at_fermi_level_per_eV_per_atom": 0.86, "unenhanced_sommerfeld_coefficient_mJ_per_K2_per_mol_of_atoms": 2.03, "density_g_per_cm3": 3.45, "volume_Å3_per_atom": 44.95, "magnetic_order": "antiferromagnetic", "kind_of_order_is_decided_in_this_method": true, "net_moment_μB_per_formula_unit": 0.0, "formation_energy_with_spin_orbit_eV_per_atom": -0.184, "band_gap_with_spin_orbit_eV": 0.0, "states_at_fermi_level_with_spin_orbit_per_eV_per_atom": 0.86, "dimensions_of_bonding": 3, "is_polar": false, "nearest_neighbours_Å": {"Sr–Au": 3.06, "Sr–Zn": 3.23}, "neighbours": {"Sr1": "2 Zn at 3.27 and 3.41 Å (104° apart) and 3 Sr (1 at 4.12, 1 at 4.21 and 1 at 4.24 Å)", "Sr2": "1 Au at 3.11 Å, 2 Zn at 3.34 Å and 8 Sr at 4.10 to 4.46 Å", "Sr3": "1 Au at 3.08 Å and 1 Zn at 3.27 Å (Au–Sr–Zn 167°)", "Sr4": "1 Au at 3.06 Å, 2 Zn at 3.23 and 3.60 Å and 9 Sr at 4.02 to 4.46 Å", "Au": "6 Sr (2 at 3.06, 2 at 3.08 and 2 at 3.11 Å) [octahedron, angles 85 to 95°]", "Zn": "7 Sr at 3.23 to 3.60 Å"}, "lowest_mixture_of_other_formulas": [{"formula": "SrZn", "space_group": "Pnma", "share_of_atoms": 0.364, "formation_energy_eV_per_atom": -0.201, "structure_is_from": "the Materials Project"}, {"formula": "Sr5Au2", "space_group": "C2/c", "share_of_atoms": 0.318, "formation_energy_eV_per_atom": -0.513, "structure_is_by_analogy": true}, {"formula": "Sr", "share_of_atoms": 0.318}], "energy_above_that_mixture_meV_per_atom": 54}, "structure": {"cell": {"a": 7.548, "b": 8.387, "c": 8.633, "alpha": 72.34, "beta": 73.71, "gamma": 77.32}, "sites": [["Sr", "2i", 0.2238, 0.6077, 0.546], ["Sr", "2i", 0.2303, 0.6398, 0.0487], ["Sr", "2i", 0.2571, 0.1263, 0.1446], ["Sr", "2i", 0.2619, 0.0752, 0.6522], ["Au", "1a", 0, 0, 0], ["Zn", "2i", 0.4472, 0.3301, 0.3096]], "relaxed_in": "r²SCAN", "before_relaxation": {"source": "a calculated one from the Alexandria database", "space_group": "C2/m", "cell": {"a": 13.855, "b": 9.997, "c": 7.539, "beta": 108.16}, "sites": [["Sr", "4i", 0.1325, 0, 0.7378], ["Sr", "4i", 0.4208, 0, 0.219], ["Sr", "8j", 0.148, 0.2069, 0.2468], ["Au", "2a", 0, 0, 0], ["Zn", "4i", 0.3186, 0, 0.5541]]}}, "notes_on_the_results": {"notes": ["The crystal's relaxation began in space group C2/m with 11 atoms in the primitive cell, and didn't keep that symmetry."]}, "run_times": {"relaxation_and_ground_state": ["The learned potential PET-MAD, first guess at the structure, which DFT may not use (11 atoms): 12 s on 4 vCPUs (AMD EPYC).", "r²SCAN single point, 2 runs (11 atoms): 14 s (64 k-points, light settings) and 51 s (24 k-points, spin-polarised) on 4 vCPUs (AMD EPYC).", "r²SCAN single point, 14 runs (spin-polarised, light settings): from 22 s (11 atoms, 64 k-points) to 3.0 min (22 atoms, 32 k-points) on 16 vCPUs (AMD EPYC), summing to 17 min.", "r²SCAN relaxation, 8 runs: from 19 s (11 atoms, 80 k-points, 5 steps) to 18 min (22 atoms, 126 k-points, spin-polarised, 7 steps) on 16 vCPUs (AMD EPYC), summing to 33 min.", "r²SCAN single point with band energies (22 atoms, 126 k-points, bands at 138 k-points, spin-polarised): 5.0 min on 16 vCPUs (AMD EPYC).", "r²SCAN single point with density of states (22 atoms, 24 k-points, 192-point k-mesh for the density of states, spin-polarised): 87 s on 16 vCPUs (AMD EPYC).", "r²SCAN+SOC single point with density of states (22 atoms, 24 k-points, 192-point k-mesh for the density of states): 6.5 min on 16 vCPUs (AMD EPYC).", "Together these used 17 vCPU-hours."]}}